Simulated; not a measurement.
{"material": "amorphous Ta₀.₈Mg₀.₂O₂.₂ on Si", "family": "amorphous insulators on silicon, germanium and other cubic channels", "design": {"channel": "Si", "host": "Ta", "guest": "Mg", "share": 0.2, "nitrogen": 0}, "what": "one periodic stack of amorphous Ta₀.₈Mg₀.₂O₂.₂ and Si(001), with two interfaces", "formula": "Mg7Ta28O93Si88", "method": "A stack is periodic, with two abrupt interfaces on Si(001), and has no native oxide, interlayer, hydrogen or fixed charge. The insulator has just enough extra anions to take the electrons of the faces' cut bonds. The insulator was melted and quenched between the faces by the learned potential PET-MAD, with every mass set to 25 u, under restraints that keep the channel whole, its back bonds free of anions, the anions apart and the film unpolarised. Then r²SCAN relaxed it for up to about eight steps at one k-point, with the channel's inner planes held, and lined up the two sides by the potentials at their atoms. The insulator's edges are medians over 6 cells of the glass alone, which PET-MAD quenched and r²SCAN relaxed. They are from PBE0 with 1/ε∞ of exact exchange, in one snapshot of PET-MAD's zero-point and 300 K vibrations. The channel's edges are HSE06's at r²SCAN's lattice, with the valence edge raised as spin–orbit coupling raises r²SCAN's. The code is our DFT code, but for the channel's lattice and spin–orbit shift and the glass's ε∞, which are VASP's.", "check_against_measurements": {"summary": "This method failed its check, against internal photoemission from one group on 12 channels and photoemission from seven groups on silicon. Between channels, a change in the insulator's conduction edge over the channel's valence edge was 0.68 eV off (root mean square), where 0.5 was allowed and predicting no change gives 0.70. A change of insulator was 0.69 eV off for electrons, against 0.64, and 0.87 for holes, against 0.92. Without silica, both were about twice as far off as predicting no change. Against internal photoemission, the conduction edges of insulators other than silica lay 0.5 eV too low on silicon, on average, and 0.5 eV too high on germanium. Barriers for holes were 0.7 eV too high on average, and Al₂O₃'s and HfO₂'s on silicon 0.9 to 2.3 eV too high. Nine of the alloy channels weren't compared, SiGe among them. The channel's gap, which the barrier for electrons subtracts, is unchecked, as are the density, the permittivity and the bonds.", "properties": {}}, "caveats": ["The potential feels no long-range field, and it sets where the ions near the interface end up, and so the interface's dipole. Melting eight pairs again in r²SCAN moved their mean barriers by up to 0.7 eV, and the standard errors leave that out.", "A stack has a gap if r²SCAN gives it over 0.3 eV at its one k-point. The others are averaged in, and the mean is unsound if they are the majority.", "By our own rule, a cell is partly crystallised if its cations' strongest Bragg peak is over half a perfect crystal's. Glassy ones have 0.15 to 0.4 of it, and some lie between.", "The hybrid's gaps of these glasses can miss those of real films by about 2 eV either way. Silica's is 9.9 eV against a measured 8.9 (Afanas'ev and Stesmans, 2000)."], "against_photoemission": "This very pair wasn't compared. In the check's Ta₂O₅ on Si, the barrier for holes is 0.53 eV above one group's measured value. This design may miss by another amount.", "this_stack": {"electron_barrier_ev": 0.603, "hole_barrier_ev": 4.191, "r2scan_gap_at_one_k_point_ev": 0.558}, "mean_of_all_stacks": {"electron_barrier_ev": 0.893, "hole_barrier_ev": 3.902, "percent_with_a_gap": 90.0}, "partly_crystallised": false, "strongest_bragg_peak_of_the_cations": 0.281, "mean_atom_of_the_channel_faces": {"bonds_to_insulator_anions": 2.0, "bonds_to_insulator_cations": 0.0, "bonds_along_the_face": 0.0, "share_with_under_four_bonds": 0.0}, "largest_force_left_ev_angstrom": 0.04, "quench_ps": 14.1, "structure_from_learned_potential": {"lattice_angstrom": [[10.88, 0.0, 0.0], [0.0, 10.88, 0.0], [0.0, 0.0, 31.231]], "sites_fractional": [["Si", 0.0337, 0.0296, 0.43], ["Si", 0.2383, 0.2359, 0.4369], ["Si", 0.0219, 0.5152, 0.438], ["Si", 0.2087, 0.7434, 0.4395], ["Si", 0.5548, 0.0144, 0.4419], ["Si", 0.7478, 0.2358, 0.4338], ["Si", 0.5269, 0.5211, 0.4372], ["Si", 0.7284, 0.7317, 0.4355], ["Si", 0.1304, 0.3763, 0.3929], ["Si", 0.3883, 0.1192, 0.3993], ["Si", 0.1277, 0.8785, 0.388], ["Si", 0.3732, 0.6346, 0.3991], ["Si", 0.6306, 0.3781, 0.3928], ["Si", 0.8821, 0.1285, 0.3894], ["Si", 0.631, 0.8747, 0.3904], ["Si", 0.8765, 0.6228, 0.3947], ["Si", 0.0046, 0.2562, 0.3477], ["Si", 0.2612, 0.0043, 0.3495], ["Si", 0.997, 0.7498, 0.3486], ["Si", 0.2552, 0.5059, 0.3508], ["Si", 0.5008, 0.2494, 0.351], ["Si", 0.7548, 0.0008, 0.3477], ["Si", 0.4963, 0.7516, 0.3502], ["Si", 0.7537, 0.5014, 0.3488], ["Si", 0.125, 0.125, 0.3048], ["Si", 0.375, 0.375, 0.3048], ["Si", 0.125, 0.625, 0.3048], ["Si", 0.375, 0.875, 0.3048], ["Si", 0.625, 0.125, 0.3048], ["Si", 0.875, 0.375, 0.3048], ["Si", 0.625, 0.625, 0.3048], ["Si", 0.875, 0.875, 0.3048], ["Si", 0.0, 0.0, 0.2613], ["Si", 0.25, 0.25, 0.2613], ["Si", 0.0, 0.5, 0.2613], ["Si", 0.25, 0.75, 0.2613], ["Si", 0.5, 0.0, 0.2613], ["Si", 0.75, 0.25, 0.2613], ["Si", 0.5, 0.5, 0.2613], ["Si", 0.75, 0.75, 0.2613], ["Si", 0.125, 0.375, 0.2177], ["Si", 0.375, 0.125, 0.2177], ["Si", 0.125, 0.875, 0.2177], ["Si", 0.375, 0.625, 0.2177], ["Si", 0.625, 0.375, 0.2177], ["Si", 0.875, 0.125, 0.2177], ["Si", 0.625, 0.875, 0.2177], ["Si", 0.875, 0.625, 0.2177], ["Si", 0.0, 0.25, 0.1742], ["Si", 0.25, 0.0, 0.1742], ["Si", 0.0, 0.75, 0.1742], ["Si", 0.25, 0.5, 0.1742], ["Si", 0.5, 0.25, 0.1742], ["Si", 0.75, 0.0, 0.1742], ["Si", 0.5, 0.75, 0.1742], ["Si", 0.75, 0.5, 0.1742], ["Si", 0.125, 0.125, 0.1306], ["Si", 0.375, 0.375, 0.1306], ["Si", 0.125, 0.625, 0.1306], ["Si", 0.375, 0.875, 0.1306], ["Si", 0.625, 0.125, 0.1306], ["Si", 0.875, 0.375, 0.1306], ["Si", 0.625, 0.625, 0.1306], ["Si", 0.875, 0.875, 0.1306], ["Si", 0.9985, 0.9999, 0.0855], ["Si", 0.2462, 0.2527, 0.0868], ["Si", 0.9974, 0.5014, 0.0871], ["Si", 0.2494, 0.7481, 0.0868], ["Si", 0.4979, 0.0002, 0.0895], ["Si", 0.75, 0.2516, 0.0874], ["Si", 0.4986, 0.5014, 0.0859], ["Si", 0.7506, 0.7487, 0.0859], ["Si", 0.1223, 0.3788, 0.0431], ["Si", 0.3717, 0.1222, 0.0466], ["Si", 0.1228, 0.8706, 0.0426], ["Si", 0.3689, 0.6201, 0.0416], ["Si", 0.6272, 0.378, 0.0435], ["Si", 0.8715, 0.1266, 0.0425], ["Si", 0.6177, 0.8746, 0.0459], ["Si", 0.8691, 0.6178, 0.0412], ["Si", 0.9767, 0.2751, 0.0012], ["Si", 0.2716, 0.978, 0.0026], ["Si", 0.0204, 0.7187, 0.0011], ["Si", 0.2274, 0.5136, 0.9954], ["Si", 0.5138, 0.2316, 0.0061], ["Si", 0.7132, 0.0254, 0.0044], ["Si", 0.4745, 0.7699, 0.0022], ["Si", 0.7631, 0.4763, 0.9938], ["O", 0.2869, 0.7228, 0.7146], ["O", 0.4852, 0.4504, 0.4806], ["O", 0.3364, 0.5356, 0.5439], ["O", 0.1214, 0.6235, 0.4478], ["Ta", 0.6525, 0.809, 0.7222], ["O", 0.364, 0.3226, 0.8458], ["O", 0.6074, 0.7379, 0.6709], ["O", 0.1931, 0.1086, 0.6167], ["Mg", 0.2796, 0.9497, 0.6186], ["O", 0.6476, 0.1319, 0.4479], ["O", 0.8386, 0.1053, 0.7931], ["O", 0.6508, 0.9767, 0.6885], ["O", 0.9524, 0.7687, 0.9572], ["O", 0.71, 0.948, 0.766], ["Ta", 0.6262, 0.3372, 0.7478], ["O", 0.0311, 0.5275, 0.6931], ["O", 0.4741, 0.9697, 0.6155], ["Ta", 0.7158, 0.9088, 0.525], ["Ta", 0.0497, 0.8688, 0.5211], ["Ta", 0.1052, 0.1055, 0.9195], ["Ta", 0.1316, 0.2447, 0.5921], ["O", 0.8221, 0.2823, 0.4761], ["Ta", 0.3992, 0.1858, 0.798], ["O", 0.5045, 0.6232, 0.6104], ["Ta", 0.9039, 0.354, 0.5257], ["O", 0.729, 0.758, 0.9081], ["O", 0.1544, 0.5754, 0.6162], ["O", 0.1596, 0.976, 0.8736], ["O", 0.609, 0.1768, 0.713], ["O", 0.1646, 0.5742, 0.7823], ["O", 0.9698, 0.0101, 0.9319], ["O", 0.726, 0.0185, 0.8636], ["O", 0.9178, 0.5822, 0.7799], ["Ta", 0.098, 0.7421, 0.6024], ["O", 0.0444, 0.227, 0.9585], ["Ta", 0.9632, 0.5022, 0.6331], ["O", 0.3745, 0.876, 0.9892], ["O", 0.6757, 0.4622, 0.7838], ["O", 0.5153, 0.3759, 0.5708], ["Ta", 0.8547, 0.8688, 0.9233], ["O", 0.4433, 0.2962, 0.9666], ["O", 0.3618, 0.4463, 0.6386], ["Mg", 0.545, 0.8008, 0.6134], ["O", 0.6499, 0.8129, 0.565], ["O", 0.0906, 0.7084, 0.8482], ["Ta", 0.1678, 0.5972, 0.7247], ["O", 0.7141, 0.5128, 0.9469], ["O", 0.5603, 0.4331, 0.6972], ["O", 0.4965, 0.8302, 0.7541], ["O", 0.47, 0.5116, 0.9042], ["O", 0.7535, 0.7755, 0.8186], ["O", 0.1929, 0.8201, 0.4842], ["O", 0.5989, 0.1804, 0.6225], ["O", 0.2637, 0.3175, 0.567], ["Ta", 0.3221, 0.8921, 0.7349], ["O", 0.4769, 0.0737, 0.8404], ["Ta", 0.7616, 0.6037, 0.8081], ["O", 0.5946, 0.2316, 0.8005], ["O", 0.7095, 0.6614, 0.748], ["O", 0.6951, 0.0744, 0.5464], ["Mg", 0.9114, 0.2457, 0.8229], ["Ta", 0.0448, 0.5418, 0.8285], ["O", 0.6284, 0.6261, 0.4503], ["O", 0.283, 0.3012, 0.4807], ["O", 0.1239, 0.6203, 0.9847], ["O", 0.5257, 0.7144, 0.9578], ["Mg", 0.7626, 0.4447, 0.8921], ["O", 0.4939, 0.7732, 0.8656], ["O", 0.1399, 0.9097, 0.5699], ["O", 0.9885, 0.9642, 0.4734], ["Ta", 0.6125, 0.2233, 0.5631], ["O", 0.2693, 0.8601, 0.8014], ["Ta", 0.0055, 0.8913, 0.7034], ["O", 0.046, 0.7067, 0.5457], ["Ta", 0.8242, 0.9367, 0.8183], ["Mg", 0.4516, 0.8933, 0.8208], ["O", 0.2248, 0.1947, 0.8001], ["Ta", 0.7629, 0.0946, 0.7331], ["Ta", 0.1161, 0.8692, 0.8307], ["O", 0.8852, 0.5369, 0.8555], ["O", 0.1318, 0.1331, 0.4473], ["O", 0.9791, 0.4629, 0.4851], ["O", 0.3914, 0.2026, 0.6726], ["O", 0.7722, 0.283, 0.8615], ["O", 0.6605, 0.5659, 0.8582], ["O", 0.6145, 0.1302, 0.9891], ["O", 0.0473, 0.7343, 0.7267], ["O", 0.3739, 0.961, 0.684], ["O", 0.7508, 0.3233, 0.5538], ["Ta", 0.5722, 0.6676, 0.901], ["O", 0.0418, 0.1923, 0.8661], ["O", 0.9335, 0.4639, 0.5733], ["Ta", 0.6359, 0.1736, 0.8575], ["O", 0.807, 0.5072, 0.6583], ["O", 0.2397, 0.2427, 0.9043], ["O", 0.9864, 0.9118, 0.7906], ["O", 0.9511, 0.6799, 0.6269], ["O", 0.8889, 0.9025, 0.5432], ["O", 0.7894, 0.2737, 0.7426], ["Ta", 0.5175, 0.0731, 0.6614], ["Ta", 0.1775, 0.2991, 0.8477], ["O", 0.1614, 0.468, 0.8669], ["O", 0.546, 0.2576, 0.897], ["O", 0.2204, 0.0372, 0.9587], ["O", 0.2883, 0.7574, 0.6077], ["O", 0.84, 0.8161, 0.7061], ["O", 0.9273, 0.8817, 0.866], ["O", 0.9066, 0.0482, 0.7054], ["O", 0.3888, 0.0453, 0.7641], ["O", 0.4379, 0.3101, 0.7526], ["O", 0.2606, 0.4465, 0.7152], ["Mg", 0.631, 0.5594, 0.6525], ["O", 0.0119, 0.2306, 0.5457], ["Ta", 0.3932, 0.3658, 0.6897], ["Ta", 0.3903, 0.363, 0.9138], ["Ta", 0.341, 0.5835, 0.5996], ["O", 0.7743, 0.8016, 0.4781], ["O", 0.8717, 0.373, 0.9849], ["O", 0.1572, 0.95, 0.7285], ["O", 0.0552, 0.3404, 0.6341], ["Mg", 0.8838, 0.632, 0.717], ["O", 0.2754, 0.4543, 0.951], ["Ta", 0.3977, 0.3636, 0.5243], ["O", 0.5681, 0.9412, 0.4869], ["O", 0.7508, 0.9564, 0.9605], ["O", 0.0771, 0.871, 0.6496], ["O", 0.0379, 0.3665, 0.8104], ["O", 0.4846, 0.2044, 0.5216]]}, "structure_after_r2scan": {"lattice_angstrom": [[10.88, 0.0, 0.0], [0.0, 10.88, 0.0], [0.0, 0.0, 31.231]], "sites_fractional": [["Si", 0.0318, 0.0316, 0.4288], ["Si", 0.237, 0.2363, 0.4347], ["Si", 0.0203, 0.5143, 0.4358], ["Si", 0.2056, 0.7421, 0.438], ["Si", 0.5512, 0.015, 0.4392], ["Si", 0.7455, 0.2348, 0.4316], ["Si", 0.5261, 0.5235, 0.4358], ["Si", 0.7277, 0.7318, 0.4337], ["Si", 0.1292, 0.3761, 0.3916], ["Si", 0.387, 0.1196, 0.3987], ["Si", 0.1255, 0.8786, 0.3877], ["Si", 0.3719, 0.6355, 0.3989], ["Si", 0.6284, 0.3789, 0.3923], ["Si", 0.8809, 0.1286, 0.3883], ["Si", 0.6295, 0.8746, 0.3894], ["Si", 0.8755, 0.623, 0.394], ["Si", 0.0041, 0.2556, 0.3468], ["Si", 0.2599, 0.004, 0.3491], ["Si", 0.9967, 0.7494, 0.3481], ["Si", 0.2549, 0.5063, 0.3503], ["Si", 0.5005, 0.249, 0.3504], ["Si", 0.7541, 0.0002, 0.3469], ["Si", 0.4958, 0.7506, 0.3494], ["Si", 0.7528, 0.501, 0.3483], ["Si", 0.125, 0.125, 0.3048], ["Si", 0.375, 0.375, 0.3048], ["Si", 0.125, 0.625, 0.3048], ["Si", 0.375, 0.875, 0.3048], ["Si", 0.625, 0.125, 0.3048], ["Si", 0.875, 0.375, 0.3048], ["Si", 0.625, 0.625, 0.3048], ["Si", 0.875, 0.875, 0.3048], ["Si", 0.0, 0.0, 0.2613], ["Si", 0.25, 0.25, 0.2613], ["Si", 0.0, 0.5, 0.2613], ["Si", 0.25, 0.75, 0.2613], ["Si", 0.5, 0.0, 0.2613], ["Si", 0.75, 0.25, 0.2613], ["Si", 0.5, 0.5, 0.2613], ["Si", 0.75, 0.75, 0.2613], ["Si", 0.125, 0.375, 0.2177], ["Si", 0.375, 0.125, 0.2177], ["Si", 0.125, 0.875, 0.2177], ["Si", 0.375, 0.625, 0.2177], ["Si", 0.625, 0.375, 0.2177], ["Si", 0.875, 0.125, 0.2177], ["Si", 0.625, 0.875, 0.2177], ["Si", 0.875, 0.625, 0.2177], ["Si", 0.0, 0.25, 0.1742], ["Si", 0.25, 0.0, 0.1742], ["Si", 0.0, 0.75, 0.1742], ["Si", 0.25, 0.5, 0.1742], ["Si", 0.5, 0.25, 0.1742], ["Si", 0.75, 0.0, 0.1742], ["Si", 0.5, 0.75, 0.1742], ["Si", 0.75, 0.5, 0.1742], ["Si", 0.125, 0.125, 0.1306], ["Si", 0.375, 0.375, 0.1306], ["Si", 0.125, 0.625, 0.1306], ["Si", 0.375, 0.875, 0.1306], ["Si", 0.625, 0.125, 0.1306], ["Si", 0.875, 0.375, 0.1306], ["Si", 0.625, 0.625, 0.1306], ["Si", 0.875, 0.875, 0.1306], ["Si", 0.9987, 0.9998, 0.0855], ["Si", 0.2467, 0.2519, 0.0867], ["Si", 0.9976, 0.5011, 0.0869], ["Si", 0.2494, 0.7478, 0.0868], ["Si", 0.4979, 0.9998, 0.0892], ["Si", 0.7501, 0.2516, 0.0871], ["Si", 0.499, 0.501, 0.0859], ["Si", 0.7505, 0.7489, 0.0859], ["Si", 0.122, 0.3773, 0.0426], ["Si", 0.3713, 0.1215, 0.0459], ["Si", 0.1229, 0.8704, 0.0423], ["Si", 0.3694, 0.6199, 0.0413], ["Si", 0.6268, 0.3779, 0.0427], ["Si", 0.8712, 0.1257, 0.0419], ["Si", 0.6177, 0.8736, 0.0454], ["Si", 0.8689, 0.6184, 0.0408], ["Si", 0.9736, 0.2767, 0.001], ["Si", 0.2724, 0.9759, 0.0024], ["Si", 0.0226, 0.7172, 0.0013], ["Si", 0.2269, 0.5134, 0.996], ["Si", 0.5159, 0.2288, 0.006], ["Si", 0.7131, 0.0242, 0.0041], ["Si", 0.4733, 0.7706, 0.0021], ["Si", 0.7629, 0.4773, 0.9937], ["O", 0.286, 0.7226, 0.7135], ["O", 0.4841, 0.4536, 0.4798], ["O", 0.3345, 0.5398, 0.5426], ["O", 0.1207, 0.6206, 0.4467], ["Ta", 0.6519, 0.8097, 0.721], ["O", 0.364, 0.3183, 0.8448], ["O", 0.6098, 0.737, 0.6696], ["O", 0.1927, 0.1102, 0.6125], ["Mg", 0.2799, 0.9527, 0.61], ["O", 0.6459, 0.1308, 0.446], ["O", 0.8355, 0.1064, 0.7928], ["O", 0.6502, 0.9775, 0.6873], ["O", 0.9559, 0.7677, 0.9567], ["O", 0.7141, 0.9475, 0.7642], ["Ta", 0.624, 0.339, 0.7473], ["O", 0.0241, 0.5292, 0.6928], ["O", 0.4707, 0.9716, 0.6131], ["Ta", 0.7095, 0.9084, 0.5226], ["Ta", 0.0417, 0.8703, 0.5191], ["Ta", 0.104, 0.107, 0.9201], ["Ta", 0.1273, 0.2475, 0.5901], ["O", 0.8207, 0.2786, 0.4744], ["Ta", 0.3989, 0.1844, 0.7965], ["O", 0.4993, 0.6266, 0.6096], ["Ta", 0.9011, 0.353, 0.5231], ["O", 0.732, 0.7551, 0.9072], ["O", 0.1519, 0.5787, 0.6165], ["O", 0.1594, 0.9779, 0.8727], ["O", 0.6103, 0.179, 0.7113], ["O", 0.1637, 0.5748, 0.7801], ["O", 0.9687, 0.0101, 0.9306], ["O", 0.7249, 0.0165, 0.8628], ["O", 0.9197, 0.5854, 0.7802], ["Ta", 0.0909, 0.7431, 0.6009], ["O", 0.0423, 0.2284, 0.9579], ["Ta", 0.9569, 0.499, 0.6318], ["O", 0.3746, 0.8756, 0.9867], ["O", 0.6748, 0.4681, 0.7811], ["O", 0.5096, 0.3747, 0.5701], ["Ta", 0.8565, 0.8667, 0.9235], ["O", 0.4447, 0.2928, 0.9658], ["O", 0.3594, 0.4483, 0.6377], ["Mg", 0.5452, 0.8024, 0.6125], ["O", 0.6423, 0.8124, 0.5623], ["O", 0.095, 0.7091, 0.8473], ["Ta", 0.1658, 0.5965, 0.7224], ["O", 0.7129, 0.5164, 0.9465], ["O", 0.5565, 0.4331, 0.6959], ["O", 0.4974, 0.8306, 0.7536], ["O", 0.4741, 0.5059, 0.904], ["O", 0.7532, 0.7761, 0.8182], ["O", 0.1842, 0.8184, 0.483], ["O", 0.5983, 0.1783, 0.6206], ["O", 0.2566, 0.3239, 0.5645], ["Ta", 0.3224, 0.8927, 0.7336], ["O", 0.4796, 0.0694, 0.8364], ["Ta", 0.7633, 0.6038, 0.8086], ["O", 0.5917, 0.2367, 0.8001], ["O", 0.7133, 0.6658, 0.7474], ["O", 0.6908, 0.0754, 0.5441], ["Mg", 0.9113, 0.2474, 0.8221], ["Ta", 0.0496, 0.5431, 0.8278], ["O", 0.6285, 0.6267, 0.4496], ["O", 0.2806, 0.3039, 0.4787], ["O", 0.1244, 0.6192, 0.9831], ["O", 0.5266, 0.7128, 0.9578], ["Mg", 0.7697, 0.4442, 0.893], ["O", 0.4967, 0.764, 0.8658], ["O", 0.1328, 0.9123, 0.5675], ["O", 0.983, 0.9724, 0.4732], ["Ta", 0.6099, 0.2246, 0.5608], ["O", 0.27, 0.8634, 0.8], ["Ta", 0.0043, 0.8947, 0.7019], ["O", 0.0385, 0.7075, 0.545], ["Ta", 0.8244, 0.9372, 0.8183], ["Mg", 0.4514, 0.885, 0.8219], ["O", 0.224, 0.1908, 0.7995], ["Ta", 0.7629, 0.0958, 0.732], ["Ta", 0.1164, 0.8716, 0.8301], ["O", 0.8894, 0.5355, 0.8548], ["O", 0.1313, 0.1338, 0.4461], ["O", 0.9762, 0.4618, 0.4831], ["O", 0.3905, 0.2018, 0.6705], ["O", 0.7713, 0.2834, 0.8608], ["O", 0.6655, 0.5612, 0.8581], ["O", 0.6158, 0.1289, 0.9872], ["O", 0.0476, 0.7378, 0.725], ["O", 0.3809, 0.9568, 0.6831], ["O", 0.7456, 0.3271, 0.5511], ["Ta", 0.5764, 0.6618, 0.9023], ["O", 0.0406, 0.1937, 0.8658], ["O", 0.9332, 0.4612, 0.5722], ["Ta", 0.6364, 0.1731, 0.8566], ["O", 0.7994, 0.4979, 0.6545], ["O", 0.2394, 0.2412, 0.9035], ["O", 0.988, 0.9155, 0.7897], ["O", 0.9454, 0.676, 0.6254], ["O", 0.882, 0.9017, 0.5426], ["O", 0.7868, 0.2756, 0.7429], ["Ta", 0.5167, 0.0738, 0.6598], ["Ta", 0.1777, 0.2968, 0.8465], ["O", 0.1684, 0.4682, 0.8647], ["O", 0.5427, 0.2488, 0.896], ["O", 0.2183, 0.0364, 0.9585], ["O", 0.2819, 0.7601, 0.6043], ["O", 0.8396, 0.819, 0.7041], ["O", 0.9282, 0.8817, 0.8649], ["O", 0.9061, 0.0535, 0.7039], ["O", 0.3852, 0.0504, 0.7598], ["O", 0.4362, 0.3098, 0.7509], ["O", 0.2573, 0.4461, 0.7135], ["Mg", 0.6258, 0.5571, 0.6504], ["O", 0.0082, 0.2297, 0.5441], ["Ta", 0.3906, 0.3652, 0.6883], ["Ta", 0.3882, 0.361, 0.9146], ["Ta", 0.3366, 0.586, 0.5982], ["O", 0.7749, 0.8023, 0.4764], ["O", 0.8703, 0.3737, 0.9823], ["O", 0.1587, 0.9518, 0.7255], ["O", 0.0536, 0.3405, 0.6337], ["Mg", 0.887, 0.6393, 0.7182], ["O", 0.2756, 0.4533, 0.951], ["Ta", 0.3942, 0.3659, 0.5222], ["O", 0.5636, 0.9417, 0.4847], ["O", 0.7519, 0.9529, 0.9602], ["O", 0.0678, 0.8728, 0.6474], ["O", 0.04, 0.367, 0.8094], ["O", 0.4822, 0.2072, 0.5191]]}, "definitions": "The barrier for holes is the channel's valence edge less the insulator's, and that for electrons is the insulator's conduction edge less the channel's. By our own rule, the glass's valence edge passes over one filled level for every 20 anions, which in oxides usually puts it 0.2 to 0.7 eV under the highest, and with nitrogen can put it further. Its conduction edge passes over up to as many empty levels that are spread over fewer than ten atoms.", "run_times": ["r²SCAN and HSE06 on the channel's crystal in our DFT code (8 atoms): 26 s on 16 vCPUs (Intel Xeon).", "melt, quench and vibrations of the glass with PET-MAD, 6 runs (96 atoms): 1,979 to 2,067 s each on 4 vCPUs (AMD EPYC).", "r²SCAN relaxation of the glass in our DFT code, 6 runs (96 atoms): 147 to 316 s each on 16 vCPUs (AMD EPYC).", "levels of the glass in our DFT code, once with HSE06 and twice with dielectric-dependent PBE0, 6 runs (96 atoms): 260 to 437 s each on 16 vCPUs (AMD EPYC, Intel Xeon).", "melt and quench of the insulator on the channel with PET-MAD, 10 runs (216 atoms): 671 to 1,313 s each on 16 vCPUs (AMD EPYC).", "r²SCAN relaxation of the stack in our DFT code, 10 runs (216 atoms): 101 to 351 s each on 16 vCPUs (AMD EPYC, Intel Xeon)."]}